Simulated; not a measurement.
{"formula": "La2CoMnO6", "space_group": "R-3", "property": "relaxed structure and formation energy", "method": {"name": "r²SCAN+U (U = 2.3 eV on Co and 1.7 eV on Mn)", "program": "dft", "known_error": "On oxides and halides with a U in our tests, it missed measured formation enthalpies by 0.03 eV per atom and volumes by 1% on average. Its competing phases and elements may have used any of our builds. Put on one zero, their energies agreed within 0.13 meV per atom in nine of ten, but about one magnetic run in fifty ended in another state."}, "notes": ["A learned potential took the relaxation's first steps, and DFT finished it. No distortion of lower symmetry was looked for, except any that an order of spins or orbitals brings, so the crystal may be unstable against one.", "The hull is built from a list of measured and predicted phases of these elements, in the same method. Most of those were relaxed by a learned potential and then loosely by DFT, which in a few left the potential's cell as it was.", "The energies of the metals with a U, and of O₂, F₂ and Cl₂, each have a shift that is fitted to measured formation enthalpies.", "Through its 9 O, La shares faces with 1 Co and 1 Mn, edges with 6 La, 3 Co and 3 Mn, and corners with 6 La. Through its 6 O, Co shares faces with 2 La, edges with 6 La, and corners with 6 Mn. Through its 6 O, Mn shares faces with 2 La, edges with 6 La, and corners with 6 Co.", "The formation energy is relative to double hcp La, Co's fitted energy, Mn's fitted energy and O₂'s fitted energy.", "In our tests on oxides, the gap in r²SCAN with a U missed measured ones by 0.5 eV on average, and was about as often too wide as too narrow.", "r²SCAN+U can choose the wrong magnetic order, or give one to a crystal that really has none."], "caution": "Some of these results are doubtful; see the notes after them.", "structure": {"cell": {"a": 5.541, "c": 13.311}, "sites": [["La", "6c", 0, 0, 0.2511], ["Co", "3a", 0, 0, 0], ["Mn", "3b", 0, 0, 0.5], ["O", "18f", 0.0142, 0.444, 0.2481]], "relaxed_in": "r²SCAN+U (U = 2.3 eV on Co and 1.7 eV on Mn)", "before_relaxation": {"source": "a calculated one from the Open Quantum Materials Database", "space_group": "R-3", "cell": {"a": 5.529, "c": 13.274}, "sites": [["La", "6c", 0, 0, 0.2507], ["Co", "3a", 0, 0, 0], ["Mn", "3b", 0, 0, 0.5], ["O", "18f", 0.0097, 0.4394, 0.2486]]}}, "values": {"formation_energy_eV_per_atom": -2.844, "energy_above_hull_meV_per_atom": 0, "band_gap_eV": 1.6, "gap_is_direct": false, "least_direct_gap_eV": 2.09, "density_g_per_cm3": 6.86, "volume_Å3_per_atom": 11.8, "magnetic_order": "ferromagnetic", "kind_of_order_is_decided_in_this_method": true, "net_moment_μB_per_formula_unit": 6.0, "dimensions_of_bonding": 3, "is_polar": false, "nearest_neighbours_Å": {"Mn–O": 1.91, "Co–O": 2.05, "La–O": 2.42}, "neighbours": {"La": "9 O (3 at 2.42, 3 at 2.73 and 3 at 2.79 Å) [3 more O at 3.12 Å]", "Co": "6 O at 2.05 Å [CoO₆ octahedron]", "Mn": "6 O at 1.91 Å [MnO₆ octahedron]", "O": "1 Mn at 1.91 Å, 1 Co at 2.05 Å (Mn–O–Co 160°) and 3 La (1 at 2.42, 1 at 2.73 and 1 at 2.79 Å)"}, "shortest_distances_of_other_pairs_Å": {"La–Mn": 3.31, "La–Co": 3.34, "La–La": 3.88, "Co–Mn": 3.89}, "lowest_mixture_of_other_formulas": [{"formula": "La4Co3MnO12", "space_group": "P-1", "share_of_atoms": 0.5, "formation_energy_eV_per_atom": -2.692, "structure_is_by_analogy": true}, {"formula": "La4CoMn3O12", "space_group": "P-1", "share_of_atoms": 0.5, "formation_energy_eV_per_atom": -2.928, "structure_is_by_analogy": true}], "energy_above_that_mixture_meV_per_atom": -34}, "measured": ["Measured on La2MnCoO6 (P21/c): saturation moment per atom 0.568 μB (powder, 5 K, vibrating-sample magnetometry at 5 T)."], "notes_on_the_results": {"notes": ["Another structure of this formula, one from the Materials Project in space group P2_1/c, lies 2 meV per atom below the crystal, which counts as a tie, and has nearly the same volume.", "Occupations of the d shells' natural orbitals, out of 1 for each spin, with U = 2.3 eV on Co and 1.7 eV on Mn: Co, majority 1.00 × 3, 0.97 × 2 and minority 0.98 × 2, 0.14 × 2, 0.06; Mn, majority 0.99 × 3, 0.53 × 2 and minority 0.29 × 2, 0.12 × 3.", "The electrons with a U may settle in several states, and this is the lowest that a search found in this cell.", "The band gap is indirect, from the zone-boundary point k = (0.5, 0, 0.5) to the zone-boundary point k = (0, 0.5, 1). Both edges of the gap belong to the majority spin. The least direct gap within one spin lies at the zone-boundary point k = (0.5, 0, 0.5). Here k is in the reciprocal axes of the conventional cell."]}, "run_times": {"relaxation_and_ground_state": ["r²SCAN+U single point, 4 runs (10 atoms, spin-polarised): from 20 s to 53 s (both of those: 80 k-points) on 4 vCPUs (AMD EPYC), summing to 2.1 min.", "r²SCAN+U search for the lowest filling of the orbitals, 5 runs (spin-polarised, light settings): from 6 s (10 atoms, 3×3×3 k-mesh) to 97 s (20 atoms, 12 k-points) on 4 vCPUs (AMD EPYC), summing to 4.4 min.", "r²SCAN+U single point, 19 runs: from 5 s (10 atoms, 80 k-points, light settings) to 45 s (10 atoms, 98 k-points, spin-polarised) on 4 vCPUs (AMD EPYC), summing to 5.6 min.", "r²SCAN+U single point, 6 runs (spin-polarised): from 9 s (20 atoms, 40 k-points, light settings) to 20 s (40 atoms, 24 k-points, light settings) on 16 vCPUs (AMD EPYC), summing to 78 s.", "r²SCAN+U relaxation, 10 runs (spin-polarised): from 8 s (10 atoms, 80 k-points, 6 steps) to 2.7 min (40 atoms, 128 k-points, 2 steps) on 16 vCPUs (AMD EPYC), summing to 9.1 min.", "r²SCAN+U single point, 3 runs (20 atoms, spin-polarised): from 10 s (36 k-points) to 45 s (168 k-points) on 16 vCPUs (AMD EPYC), summing to 69 s.", "r²SCAN+U relaxation (20 atoms, 36 k-points, spin-polarised, 19 steps): 1.8 min on 16 vCPUs (AMD EPYC).", "r²SCAN+U single point with band energies, 3 runs (10 atoms, 8×8×8 k-mesh, spin-polarised): from 8 s (bands at 59 k-points) to 12 s (bands at 91 k-points) on 16 vCPUs (AMD EPYC), summing to 29 s.", "Together these used 4.5 vCPU-hours."]}}